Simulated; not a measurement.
{"formula": "Rb3K3Se4S2", "space_group": "P-62m", "property": "orbital make-up of the electronic states", "method": {"name": "r²SCAN+rVV10, with Löwdin's projections of the states", "program": "our DFT code", "known_error": "In our tests on 61 crystals, our DFT code and VASP agreed within 0.05 eV on a centre and 1 point on a share nine times in ten, but another choice of orbitals often changes a share by 10 to 60% of itself, and typically moves a centre by 0.1 eV, or by 0.3 for an early metal's d and 0.7 for a metal's p."}, "notes": ["Our DFT code projects the states on free atoms' orbitals, made orthogonal by Löwdin's method, and our own script averages over energy, so counts and shares are approximate.", "A shell's centre is the mean energy of the middle 80% of its filled states, over all its element's atoms, and its marks are the means around their 10% and 90% points. Its count includes its share of the bonds, so a formally empty shell has one too.", "Energies are from the valence-band top, and states are counted down to −17 eV. A shell may have gaps between its marks, so its centre is a mean and needn't be a level. Weight in a distant band can pull a mark far out, and the centre too.", "The shares of the highest filled and the lowest empty state are means over any states that are degenerate with them. Those within 0.3 eV can differ, since a flatter band nearby can outweigh that state.", "The rest of the states lies in shells that aren't named, such as most elements' outer s, or in no orbital, as between the atoms. Most metals' empty p shells aren't projected on, so their neighbours' counts and shares take in part of that weight.", "These states are calculated without spin–orbit coupling, which would split Rb 4p and Se 4p.", "The remaining notes are on the crystal's structure and ground state.", "The gap in r²SCAN+rVV10 is typically 20 to 30% too narrow, by our tests."], "structure": {"cell": {"a": 8.868, "c": 6.12}, "sites": [["Rb", "3f", 0.3493, 0, 0], ["K", "3g", 0.699, 0, 0.5], ["Se", "4h", "1/3", "2/3", 0.3037], ["S", "2e", 0, 0, 0.1748]], "relaxed_in": "r²SCAN+rVV10", "starting_structure": "a calculated one from the Open Quantum Materials Database"}, "values": {"filled_shells": {"Rb 4p": {"electrons_per_atom": 6.0, "centre_eV": -10.72, "lower_mark_eV": -11.0, "upper_mark_eV": -10.4}, "K 3p": {"electrons_per_atom": 6.0, "centre_eV": -13.72, "lower_mark_eV": -14.0, "upper_mark_eV": -13.4}, "Se 4p": {"electrons_per_atom": 4.8, "centre_eV": -1.73, "lower_mark_eV": -4.1, "upper_mark_eV": -0.2}, "S 3p": {"electrons_per_atom": 4.8, "centre_eV": -2.07, "lower_mark_eV": -5.0, "upper_mark_eV": -0.3}}, "shares_within_0.3_eV_of_the_valence_band_top_percent": {"Se 4p": 81, "S 3p": 15, "the rest": 4}, "shares_within_0.3_eV_of_the_conduction_band_bottom_percent": {"Se 4p": 73, "the rest": 27}, "shares_of_the_highest_filled_state_percent": {"Se 4p": 86, "S 3p": 12, "the rest": 2}, "shares_of_the_lowest_empty_state_percent": {"Se 4p": 66, "the rest": 34}}, "ground_state": {"method": "r²SCAN+rVV10", "program": "our DFT code", "energy_above_hull_meV_per_atom": 13, "magnetic_order": "none"}, "notes_on_the_results": {"notes": ["The highest energy at which Rb 4p holds most of the states is −10.19 eV, with no empty range between that and the next filled states. The highest energy at which K 3p holds most of the states is −13.59 eV, and the next band begins 0.25 eV above that."]}, "run_times": {"this_property": ["Our DFT code, r²SCAN+rVV10 single point with density of states (12 atoms, 4×4×4 k-mesh, 576-point k-mesh for the density of states): 40 s on 16 vCPUs (Intel Xeon)."]}}